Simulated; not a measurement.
{"material": "amorphous SiO₂/largely crystalline HfO₂ with an oxide layer of 75% Be and 25% In", "family": "dipole layers between amorphous silica and largely crystalline hafnia", "design": {"dopant": "In", "codopant": "Be", "share": 75}, "added_cations_1e14_per_cm2": {"Be": 5.44, "In": 1.81}, "method": "Learned potentials made this structure. NEP89 quenched the two films, and PET-MAD relaxed them, and then, with every mass set to 25 u, melted the middle of the stack at 5000 K, held it at 3200 K for 4.5 ps, cooled it to 1400 K in 9 ps and then to 100 K, and relaxed it. r²SCAN at 500 eV (PAW, Γ point, dipole correction) then relaxed it for up to 12 steps, towards 0.12 eV/Å. Atoms tagged 0 stayed where the potentials put them, and those tagged 2 moved as one body. The undoped stacks' and crystalline oxides' values were calculated beforehand in the DFT code, with the same PAW files. A threshold shift is the vacuum step of a blank, which is the same stack with a layer of HfO₂, less this stack's.", "check_against_measurements": "This method missed its check: for six elements, differences between mean shifts were 0.32 V off, where 0.25 was allowed and predicting no change gives 0.44. That supports a large change's direction, and not its size. The other quantities are unchecked. No measured shift was compared for Be. No measured shift was compared for In.", "limits": "There is no silicon channel, gate metal or fixed charge, and the layer was put at the interface by hand. The potentials have no explicit long-range electrostatics. PET-MAD's energies favour large dipoles more than r²SCAN's do, so it probably exaggerates differences between layers. The slab's free faces can set its gap. The melt's height is fixed by an assumed volume for each oxide, which the added thickness mostly repeats.", "note": "This is one small glass. Its step scatters from glass to glass by 0.6 to 1.2 V, depending on the layer, so only the mean of many is a prediction. A state's shares are as the DFT code divides it among the atoms, and another division would give other shares.", "zero_of_the_shifts": "The blank only adds HfO₂ to HfO₂, which should shift nothing, yet its vacuum step lies 0.26 ± 0.05 V from that of the stack with no layer, for an unknown cause. So the zero of these shifts is unsure by about that much, and those from the blank were mostly more negative than the measured ones.", "threshold_shift_of_all_cells_V": {"mean": 0.143, "standard_error": 0.076, "cells": 128, "mean_from_the_stack_with_no_layer": 0.407}, "r2SCAN": {"vacuum_step_hafnia_less_silica_eV": -1.248, "slab_gap_eV": 3.4, "highest_filled_state_shares": {"O": 0.96, "Si": 0.0, "Hf": 0.04, "Be": 0.0, "In": 0.0}, "lowest_empty_state_shares": {"O": 0.53, "Si": 0.02, "Hf": 0.07, "Be": 0.01, "In": 0.36}, "threshold_shift_V": -0.378, "largest_force_left_eV_per_angstrom": 0.083, "dopants": {"Be": {"effective_coordination_number": 3.22, "oxygen_bond_angstrom": 1.578, "share_of_its_oxygens_on_Si": 0.47, "share_of_its_oxygens_on_Hf": 0.65}, "In": {"effective_coordination_number": 4.46, "oxygen_bond_angstrom": 2.124, "share_of_its_oxygens_on_Si": 0.25, "share_of_its_oxygens_on_Hf": 0.88}}, "Si_O_Si_bridges": 41, "oxygens_on_one_Si": 14, "O_O_bonds": 0}, "structure_from_the_learned_potentials": {"cell_angstrom": [10.5, 10.5, 28.0], "elements": "O Si O O O O O O O O O O O Si Si Si O O Si Si O O O O Si Si O Si Si O Si O Si O O O O Si O Si Si O O O Si O O O O O Si O O O O O O O Si O Si O Si O O Si Si Si Si O O O O Hf O O O Hf O O O Hf O O Hf O O Hf Hf O O Hf O O O O Hf O O O O Hf Hf O Hf O Hf Hf O Hf O O O Hf O O Hf O O Hf O O O Hf Hf O Hf O O O O Hf Hf O O Hf O O O O O Hf O O Be O In O O O Be O Be Be O O Be O In Be O", "tags": "10011000111011110011001000001110011011000111110101101001111000011100110012112122211122112221111112212122222121121222112122112111221221122111222111111111111111111", "positions_angstrom": [[8.531, 6.393, 14.122], [8.002, 7.991, 6.119], [7.133, 3.147, 7.49], [7.878, 6.636, 9.597], [1.546, 8.245, 9.68], [8.863, 3.274, 5.582], [6.727, 7.056, 5.732], [1.797, 2.548, 8.569], [9.154, 5.998, 16.679], [6.687, 5.39, 12.652], [10.03, 1.387, 16.531], [3.029, 1.208, 6.655], [9.466, 8.772, 9.964], [6.264, 9.311, 11.899], [9.172, 3.634, 11.0], [2.876, 5.659, 12.405], [7.755, 9.486, 5.457], [6.931, 1.698, 5.233], [5.65, 4.46, 11.786], [7.355, 3.578, 18.156], [6.109, 5.636, 7.865], [7.339, 0.576, 7.593], [0.007, 2.908, 10.426], [2.779, 5.827, 8.471], [5.842, 5.8, 6.278], [6.678, 1.872, 8.36], [9.803, 2.257, 8.038], [6.895, 0.259, 6.035], [4.367, 9.247, 9.754], [1.933, 4.98, 13.561], [9.374, 6.994, 15.452], [10.271, 7.116, 8.25], [10.006, 3.238, 6.719], [0.646, 9.561, 11.85], [4.136, 4.679, 12.224], [5.298, 10.439, 6.037], [5.781, 4.951, 10.255], [7.039, 1.777, 11.508], [10.113, 4.796, 7.165], [2.876, 5.554, 6.871], [8.895, 7.682, 8.908], [6.99, 1.738, 9.904], [8.164, 4.176, 9.79], [5.924, 9.216, 10.32], [7.085, 6.791, 13.345], [8.515, 2.34, 11.883], [8.03, 8.326, 7.704], [2.208, 6.034, 10.995], [1.516, 6.285, 6.286], [4.901, 9.172, 12.843], [0.476, 9.36, 10.277], [4.183, 9.732, 8.202], [6.833, 0.313, 12.144], [0.881, 2.665, 6.07], [4.234, 6.1, 6.147], [9.444, 4.746, 12.105], [4.16, 5.371, 15.58], [3.546, 10.152, 10.797], [2.561, 6.944, 9.68], [3.01, 3.944, 6.677], [10.464, 6.344, 6.826], [6.355, 4.455, 5.463], [4.367, 0.51, 7.24], [8.905, 8.495, 15.947], [0.544, 0.352, 9.544], [7.012, 5.306, 9.264], [2.219, 2.569, 6.989], [7.271, 3.165, 5.877], [0.42, 1.935, 9.191], [4.006, 7.659, 9.813], [9.401, 7.14, 5.82], [5.075, 1.674, 8.143], [8.788, 3.131, 17.571], [9.112, 10.183, 22.339], [2.387, 10.149, 16.611], [0.311, 7.316, 19.134], [5.611, 8.72, 20.946], [9.11, 6.292, 18.695], [2.112, 0.942, 20.759], [2.112, 3.468, 20.947], [7.362, 0.977, 22.715], [3.892, 8.549, 17.37], [3.394, 2.842, 14.868], [3.832, 2.047, 19.146], [7.361, 7.601, 21.235], [3.86, 6.227, 22.707], [5.108, 1.886, 16.893], [2.4, 6.4, 15.168], [2.112, 10.185, 22.34], [3.863, 9.035, 22.767], [9.11, 0.937, 20.756], [5.459, 0.787, 18.469], [5.927, 7.197, 14.394], [1.676, 4.603, 16.062], [0.437, 7.312, 15.096], [7.404, 7.333, 19.075], [4.049, 3.563, 16.727], [3.862, 0.977, 22.71], [2.112, 8.718, 20.948], [2.174, 7.271, 17.1], [5.612, 6.194, 20.754], [2.04, 6.043, 18.687], [3.862, 2.352, 21.24], [9.112, 3.463, 20.951], [5.612, 4.936, 22.336], [7.359, 3.787, 22.765], [3.86, 7.603, 21.237], [0.39, 3.358, 17.12], [7.361, 9.035, 22.762], [2.355, 1.124, 15.08], [7.563, 4.883, 19.086], [0.363, 3.784, 22.765], [2.19, 2.259, 17.094], [5.613, 10.186, 22.339], [9.113, 8.714, 20.947], [0.359, 6.225, 22.715], [9.255, 1.001, 18.481], [5.481, 7.111, 17.079], [9.115, 6.187, 20.755], [2.192, 0.843, 18.611], [2.106, 6.191, 20.757], [3.862, 3.786, 22.765], [6.058, 4.218, 17.363], [9.484, 1.682, 14.599], [0.361, 7.598, 21.241], [7.91, 0.587, 14.779], [5.652, 5.958, 18.661], [3.288, 7.002, 13.237], [0.362, 9.034, 22.767], [7.361, 6.228, 22.707], [7.05, 2.261, 19.082], [2.111, 4.935, 22.339], [7.36, 2.35, 21.241], [7.588, 0.028, 18.056], [3.708, 4.874, 18.34], [0.362, 2.349, 21.24], [5.612, 3.469, 20.945], [5.402, 9.791, 16.906], [0.455, 2.182, 19.028], [0.255, 10.147, 18.303], [5.614, 0.943, 20.758], [9.112, 4.934, 22.339], [0.36, 0.975, 22.711], [3.813, 7.986, 15.325], [5.074, 6.655, 15.647], [0.406, 4.828, 18.488], [0.431, 9.314, 16.335], [7.253, 8.098, 12.396], [3.772, 10.039, 18.799], [2.698, 0.079, 13.368], [4.46, 7.97, 13.852], [5.972, 2.89, 12.016], [2.005, 3.722, 14.572], [9.05, 4.682, 13.55], [0.973, 2.505, 14.585], [3.899, 7.324, 19.112], [3.658, 10.045, 12.286], [9.026, 3.586, 14.571], [7.247, 9.778, 16.125], [1.196, 10.079, 13.114], [0.479, 10.465, 14.481]]}, "structure_after_r2SCAN": {"cell_angstrom": [10.5, 10.5, 28.0], "elements": "O Si O O O O O O O O O O O Si Si Si O O Si Si O O O O Si Si O Si Si O Si O Si O O O O Si O Si Si O O O Si O O O O O Si O O O O O O O Si O Si O Si O O Si Si Si Si O O O O Hf O O O Hf O O O Hf O O Hf O O Hf Hf O O Hf O O O O Hf O O O O Hf Hf O Hf O Hf Hf O Hf O O O Hf O O Hf O O Hf O O O Hf Hf O Hf O O O O Hf Hf O O Hf O O O O O Hf O O Be O In O O O Be O Be Be O O Be O In Be O", "tags": "10011000111011110011001000001110011011000111110101101001111000011100110012112122211122112221111112212122222121121222112122112111221221122111222111111111111111111", "positions_angstrom": [[8.36, 6.648, 13.934], [8.002, 7.991, 6.119], [7.133, 3.147, 7.49], [7.852, 6.676, 9.614], [1.551, 8.374, 9.501], [8.863, 3.274, 5.582], [6.727, 7.056, 5.732], [1.797, 2.548, 8.569], [8.797, 6.518, 16.456], [6.521, 5.494, 12.616], [9.738, 1.847, 16.244], [3.029, 1.208, 6.655], [9.466, 8.785, 9.941], [6.16, 9.484, 11.827], [9.152, 3.764, 11.012], [2.754, 5.876, 12.239], [7.755, 9.486, 5.457], [6.931, 1.698, 5.233], [5.504, 4.555, 11.745], [6.96, 4.041, 17.916], [6.109, 5.636, 7.865], [7.339, 0.576, 7.593], [-0.052, 2.967, 10.436], [2.779, 5.827, 8.471], [5.842, 5.8, 6.278], [6.678, 1.872, 8.36], [9.803, 2.257, 8.038], [6.895, 0.259, 6.035], [4.276, 9.308, 9.75], [1.705, 5.326, 13.341], [9.091, 7.464, 15.214], [10.271, 7.116, 8.25], [10.006, 3.238, 6.719], [0.664, 9.527, 11.801], [3.978, 4.832, 12.11], [5.298, 10.439, 6.037], [5.732, 4.989, 10.216], [6.981, 1.917, 11.512], [10.113, 4.796, 7.165], [2.876, 5.554, 6.871], [8.895, 7.682, 8.908], [7.021, 1.847, 9.908], [8.145, 4.239, 9.797], [5.836, 9.378, 10.259], [6.866, 6.939, 13.235], [8.44, 2.522, 11.984], [8.03, 8.326, 7.704], [2.017, 6.157, 10.85], [1.516, 6.285, 6.286], [4.794, 9.44, 12.76], [0.468, 9.401, 10.228], [4.183, 9.732, 8.202], [6.824, 0.432, 12.089], [0.881, 2.665, 6.07], [4.234, 6.1, 6.147], [9.413, 4.885, 12.105], [3.803, 5.767, 15.448], [3.418, 10.258, 10.711], [2.508, 7.035, 9.58], [3.01, 3.944, 6.677], [10.464, 6.344, 6.826], [6.355, 4.455, 5.463], [4.367, 0.51, 7.24], [8.565, 8.975, 15.584], [0.494, 0.419, 9.573], [6.985, 5.351, 9.268], [2.219, 2.569, 6.989], [7.271, 3.165, 5.877], [0.403, 1.988, 9.208], [3.959, 7.708, 9.848], [9.401, 7.14, 5.82], [5.075, 1.674, 8.143], [8.375, 3.553, 17.331], [8.714, 10.696, 22.077], [2.062, 10.573, 16.369], [-0.076, 7.809, 18.862], [5.214, 9.232, 20.684], [8.692, 6.816, 18.452], [1.714, 1.455, 20.497], [1.715, 3.98, 20.685], [6.965, 1.489, 22.453], [3.546, 9.006, 17.122], [3.132, 3.279, 14.676], [3.446, 2.583, 18.832], [6.963, 8.114, 20.973], [3.462, 6.74, 22.445], [4.725, 2.269, 16.616], [2.116, 6.787, 14.91], [1.715, 10.697, 22.078], [3.465, 9.548, 22.505], [8.712, 1.45, 20.494], [5.103, 1.23, 18.218], [5.698, 7.387, 14.247], [1.318, 5.005, 15.732], [0.15, 7.746, 14.855], [7.023, 7.852, 18.836], [3.643, 3.948, 16.595], [3.464, 1.49, 22.448], [1.714, 9.23, 20.686], [1.848, 7.697, 16.824], [5.215, 6.706, 20.492], [1.62, 6.515, 18.434], [3.464, 2.865, 20.978], [8.714, 3.975, 20.689], [5.214, 5.449, 22.074], [6.961, 4.3, 22.503], [3.463, 8.116, 20.975], [-0.094, 3.893, 16.702], [6.963, 9.548, 22.5], [2.157, 1.543, 14.833], [7.18, 5.37, 18.81], [-0.034, 4.297, 22.503], [1.761, 2.707, 16.792], [5.215, 10.698, 22.077], [8.716, 9.227, 20.685], [-0.038, 6.738, 22.453], [8.926, 1.505, 18.218], [5.133, 7.544, 16.885], [8.718, 6.699, 20.492], [1.801, 1.346, 18.345], [1.708, 6.704, 20.495], [3.465, 4.299, 22.503], [5.636, 4.638, 17.151], [9.319, 2.062, 14.285], [-0.036, 8.11, 20.979], [7.649, 1.136, 14.55], [5.216, 6.384, 18.436], [3.184, 7.255, 12.987], [-0.035, 9.546, 22.505], [6.964, 6.741, 22.445], [6.628, 2.751, 18.852], [1.714, 5.448, 22.076], [6.963, 2.862, 20.979], [7.238, 0.55, 17.779], [3.306, 5.354, 18.146], [-0.035, 2.862, 20.977], [5.214, 3.982, 20.683], [5.086, 10.205, 16.668], [0.069, 2.656, 18.795], [-0.098, 10.629, 18.035], [5.217, 1.456, 20.496], [8.714, 5.447, 22.077], [-0.038, 1.487, 22.449], [3.561, 8.345, 15.077], [4.749, 7.011, 15.492], [0.023, 5.308, 18.146], [0.107, 9.764, 16.098], [7.083, 8.221, 12.273], [3.406, 10.537, 18.537], [2.544, 0.342, 13.24], [4.289, 8.216, 13.67], [5.855, 2.985, 11.988], [1.736, 4.075, 14.306], [9.088, 5.057, 13.564], [0.82, 2.793, 14.062], [3.507, 7.82, 18.866], [3.517, 10.262, 12.202], [9.215, 4.077, 14.734], [6.919, 10.311, 15.851], [1.057, 10.313, 12.988], [0.204, 10.837, 14.223]]}, "run_times": ["melt and quench of 2 cells with the learned potential PET-MAD, 64 runs (161 atoms): 4,097 to 6,039 s each on 4 vCPUs (AMD EPYC).", "r²SCAN relaxation, 128 runs (161 atoms): 120 to 942 s each on 16 vCPUs (AMD EPYC, Intel Xeon).", "HSE06 single point, 4 runs (161 atoms): 430 to 622 s each on 16 vCPUs (AMD EPYC)."]}